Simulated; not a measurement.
{"formula": "Li6USe6", "space_group": "R-3m", "property": "refractive index and optical absorption", "method": {"name": "r²SCAN+rVV10 by independent particles, moved to HSE06's gap, without excitons, local fields, phonons or spin–orbit coupling", "program": "dft", "known_error": "In our tests on 54 crystals with direct gaps over 1.2 eV, it missed the refractive index measured below the gap by 3% on average, while Abbe numbers were about a quarter too high, and absorption near the edge was often only half the measured."}, "notes": ["The onsets share the error of HSE06's gap. In our three tests on gaps that end in an empty f level, HSE06 without spin–orbit coupling lay 0 to 1.1 eV above the measured optical gap.", "The remaining notes are on the crystal's structure and ground state.", "With spin–orbit coupling a gap in r²SCAN+rVV10 is usually too narrow, so it needn't be nearer the real one than the gap without."], "caution": "Some of these results are doubtful; see the notes after them.", "structure": {"cell": {"a": 10.727, "c": 9.736}, "sites": [["Li", "18f", 0.3402, 0, 0], ["U", "3a", 0, 0, 0], ["Se", "18h", 0.1196, 0.8804, 0.1562]], "relaxed_in": "r²SCAN+rVV10", "starting_structure": "a calculated one, made by putting other elements into a structure from the Materials Project or the Crystallography Open Database and relaxing it with the learned potential PET-OMat"}, "values": {"refractive_index_at_long_wavelengths": 2.3, "electronic_permittivity": 5.3, "refractive_index_at_589_nm": 2.71, "refractive_index_at_589_nm_by_polarisation": {"across c": 2.74, "along c": 2.66}, "birefringence_at_long_wavelengths": 0.006, "birefringence_at_589_nm": 0.083, "abbe_number": null, "onset_of_direct_absorption_at_1_per_μm_eV": 1.97, "onset_above_band_gap_eV": 0.33, "onset_of_direct_absorption_at_10_per_μm_eV": 2.53, "direct_absorption_at_589_nm_per_μm": 3.3, "efficiency_of_an_ideal_solar_cell_0.5_μm_thick_by_direct_absorption_percent": 18.7}, "ground_state": {"method": "r²SCAN+rVV10", "program": "dft", "energy_above_hull_meV_per_atom": 93, "magnetic_order": "none"}, "notes_on_the_results": {"notes": ["Every transition is moved up by 1.09 eV, which makes the least direct gap 1.67 eV, as in HSE06. The band gap in HSE06 is 1.64 eV, and without phonons nothing is absorbed between the two.", "The transition across r²SCAN+rVV10's least direct gap, at Γ, is forbidden or nearly so: its Kane energy 2|p|²/m is under 0.01 eV. The first transition at that point whose mean Kane energy is 1 eV or more lies 2.15 eV higher.", "Some polarisation reaches 1 per μm at 1.93 eV, and at 2.05 eV all of them do, a spread of 0.12 eV. By axis, it is first reached at 2.05 eV across c and 1.93 eV along c.", "Up to 9 eV, the mean ε₂, smoothed by 0.1 eV, has peaks of 4.9 at 2.7 eV, 3.8 at 4.1 eV, 5.1 at 6.1 eV and 5.7 at 8.6 eV.", "Light of 589 nm lies above the direct gap, so the index there is the real part of a complex one, which we haven't tested and which can change fast with the wavelength. The mean index rises by 0.6829 from 656 to 486 nm, for an Abbe number of 2.5, which doesn't count, since the crystal absorbs at or near those wavelengths.", "Sunlight (AM1.5G) offers 24.4 mA/cm² above the band gap of 1.64 eV, of which a film 500 nm thick on a mirror, with no reflection at its front, absorbs 15.3. With only the radiative loss of a perfect absorber with that gap, a film's efficiency would be 18.7%. That is as uncertain as the absorption near the edge.", "The shift exceeds the gap that it corrects, so the strength of the absorption near the edge is uncertain. With an empty 5f shell, the real absorption can begin far under HSE06's gap. UO₃'s begins about 1 eV under it (Wei et al., Chem. Sci. 16, 6744, 2025), and uranyl salts absorb from 2.5 eV (Skrodzki et al., Sci. Rep. 8, 11629, 2018), though our HSE06 gives UO₂F₂ a gap of 5.0 eV. If p, d or f levels of uranium form a band edge, spin–orbit coupling mixes them, which can brighten a weak or forbidden transition, though not one that parity forbids, and can shrink the spread between polarisations. r²SCAN+rVV10 misplaces the f levels of uranium, so the transitions from or to them are unreliable.", "Spin–orbit coupling, which is left out, narrows the least direct gap by 0.21 eV, and may move the onsets by as much. The absorption at 589 nm could then be much stronger.", "The remaining notes are on the crystal's structure and ground state.", "At its size, the gap in r²SCAN+rVV10 is typically 20 to 40% too narrow, by our tests, and can be under half the real one."]}, "run_times": {"this_property": ["HSE06 single point with band energies (13 atoms, 54 k-points, bands at 2 k-points): 2.0 min on 16 vCPUs (Intel Xeon).", "r²SCAN+rVV10 single point with independent-particle optics (13 atoms, 5×5×5 k-mesh, 136 bands, k·p interpolation between the k-points): 2.7 min on 4 vCPUs (Intel Xeon).", "r²SCAN+rVV10 single point with independent-particle optics (13 atoms, 5×5×5 k-mesh, 1 k-point for the optics, 32 empty bands): 82 s on 4 vCPUs (Intel Xeon).", "Together these used 48 vCPU-minutes."]}}